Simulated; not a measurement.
{"formula": "Na4BrCl3", "space_group": "Pm-3m", "property": "spin–orbit splittings at the band edges", "method": {"name": "r²SCAN with spin–orbit coupling", "program": "dft", "known_error": "In our tests on 11 semiconductors with no atom heavier than tellurium, r²SCAN's split-off energies were typically 5% under the measured ones (in Carrier and Wei, arXiv:cond-mat/0403409), while its gaps are usually too narrow, and its spin splittings have had only one test against measurement (Sakano et al., arXiv:1205.3005)."}, "notes": ["The bands, and so the gap, were made self-consistent with spin–orbit coupling, with no atom moved.", "The crystal has an inversion, which with time reversal keeps every level twofold, so no band's spins are split.", "The remaining notes are on the crystal's structure and ground state.", "The gap of a halide in r²SCAN is typically 25 to 35% too narrow, by our tests."], "values": {"r²SCAN_gap_without_the_coupling_eV": 5.66, "r²SCAN_gap_with_the_coupling_eV": 5.57, "valence_top_at": "Γ", "conduction_bottom_at": "Γ", "valence_split_off_energy_eV": 0.27, "valence_spin_splitting_meV": 0, "valence_spin_splitting_coefficient_α_eV_Å": 0, "conduction_spin_splitting_meV": 0, "conduction_spin_splitting_coefficient_α_eV_Å": 0}, "structure": {"cell": {"a": 5.702}, "sites": [["Na", "1a", 0, 0, 0], ["Na", "3c", 0, 0.5, 0.5], ["Br", "1b", 0.5, 0.5, 0.5], ["Cl", "3d", 0.5, 0, 0]], "relaxed_in": "r²SCAN", "starting_structure": "a calculated one from the Alexandria database"}, "ground_state": {"method": "r²SCAN", "program": "dft", "energy_above_hull_meV_per_atom": 10, "magnetic_order": "none"}, "notes_on_the_results": {"notes": ["Without the coupling, the valence edge at Γ is a threefold level. With it, the edge there is fourfold, counting spins, and a twofold level lies 266 meV lower, which is the split-off energy.", "Without the coupling, the conduction edge isn't a threefold level that lies clear of the other bands, so it gets no split-off energy."]}, "run_times": {"this_property": ["r²SCAN+SOC single point with band energies (8 atoms, 54 k-points, with a search for the band edges over many further k-points): 5 s on 16 vCPUs (Intel Xeon)."]}}